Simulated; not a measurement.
{"formula": "Zn2GeO4", "space_group": "R-3", "property": "the band gap in LAK, TASK, mTASK or HLE17, semilocal stand-ins for a hybrid", "method": {"name": "a meta-GGA made for gaps, starting from the crystal as relaxed in r²SCAN", "program": "VASP 6.6.1", "settings": {"functional": "mTASK"}, "run_in": "mTASK", "in_general": "Each meta-GGA is self-consistent on the ground state's structure and magnetic order, without spin–orbit coupling. Against measured gaps, our mean signed errors for s–p semiconductors and for insulators over 4.5 eV were: TASK +0.1 and −0.5 eV, mTASK +0.4 and +0.5, LAK −0.2 and −2.4, HLE17 −0.3 and −1.7, and r²SCAN −0.6 and −2.5. All were low for oxides with empty d shells, and TASK averaged −0.7 in oxides and fluorides. VASP gives the levels, and our own scripts find the band edges. Any check in GPAW calls Libxc through a wrapper of our own for LAK and HLE17, and makes some of its PAW files afresh."}, "structure": {"cell": {"a": 14.249, "c": 9.516}, "sites": [["Zn", "18f", 0.0215, 0.2117, 0.0843], ["Zn", "18f", 0.0243, 0.2152, 0.4172], ["Ge", "18f", 0.0196, 0.2143, 0.7498], ["O", "18f", 0.0027, 0.3279, 0.7485], ["O", "18f", 0.0842, 0.2088, 0.9037], ["O", "18f", 0.0877, 0.2106, 0.5976], ["O", "18f", 0.1015, 0.2142, 0.2501]], "relaxed_in": "r²SCAN", "starting_structure": "a measured one from the Crystallography Open Database"}, "values": {"band_gap_in_mTASK_in_eV": 3.99, "excess_of_the_least_direct_gap_over_the_band_gap_in_mTASK_in_eV": 0}, "notes_on_the_results": {"notes": ["Band gap in mTASK, by VASP, on the structure that r²SCAN gave: 3.99 eV, direct, at Γ.", "Band gap in r²SCAN itself, by our DFT code in the ground state: 2.73 eV, direct, at Γ."]}, "run_times": {"this_calculation": ["VASP, mTASK ground state and band-edge search (42 atoms, 3×3×3 k-mesh): 24 min on 16 vCPUs (Intel Xeon)."]}}